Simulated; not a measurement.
{"formula": "CuAlSnS4", "space_group": "Imma", "property": "Seebeck coefficient against doping and temperature", "of": {"carriers": "electrons"}, "method": {"name": "Boltzmann equation at a constant relaxation time, on HSE06's bands with spin–orbit coupling, as our own script fitted them to its levels and r²SCAN's", "program": "The DFT code and BoltzTraP2 26.3.1", "known_error": "In our tests on 16 doped crystals with gaps under 1 eV in r²SCAN, it missed 66 measured coefficients by 20 μV/K in the median, and nine in ten by under 70."}, "notes": ["BoltzTraP2 interpolated the bands from 478 k-points that symmetry leaves distinct, and misses further points near the edges by about 3 meV.", "Each mass is that of one parabolic band with as many electrons and the same conductivity or Seebeck coefficient.", "The values without an axis are for grains of all orientations side by side.", "While one sign of carrier conducts, the coefficient depends on how the relaxation time changes with energy, and not on its length. The second set of values has scattering in proportion to the density of states, which in doped crystals missed measurements by more, nearly always falling short, and sometimes had the wrong sign.", "The highest power factor is sought among the dopings of 10¹⁷ to 10²¹ per cm³ that give the coefficient the carriers' own sign, and leave the Fermi level within 0.5 eV of the gap.", "Doping only moves the Fermi level in the static crystal's bands, which is crude at 10²¹ per cm³. Phonon drag and polarons are left out, and whether the crystal can be so doped or so heated isn't calculated.", "The remaining notes are on the crystal's structure and ground state.", "r²SCAN puts Cu's and Ag's filled d levels too high, so such a compound's gap is typically 0.6 to 1.1 eV too narrow, and can close."], "caution": "Some of these results are doubtful; see the notes after them.", "structure": {"cell": {"a": 7.151, "b": 7.288, "c": 10.189}, "sites": [["Cu", "4e", 0, 0.25, 0.6333], ["Al", "4c", 0.25, 0.25, 0.25], ["Sn", "4a", 0, 0, 0], ["S", "8h", 0, 0.0212, 0.2492], ["S", "8i", 0.2493, 0.25, 0.4903]], "relaxed_in": "r²SCAN", "starting_structure": "a calculated one from the Materials Project"}, "values": {"net_doping_per_cm3": [1e+18, 1e+19, 1e+20, 1e+21], "seebeck_coefficient_microvolt_per_K": {"300 K": [-478, -283, -105, -24], "600 K": [-559, -361, -171, -48], "900 K": [-606, -409, -216, -70]}, "seebeck_coefficient_with_scattering_by_density_of_states_microvolt_per_K": {"300 K": [-381, -214, -83, -11], "600 K": [-507, -313, -135, -22], "900 K": [-559, -362, -173, -33]}, "seebeck_coefficient_by_axis_microvolt_per_K": {"a": {"300 K": [-475, -280, -105, -24], "600 K": [-558, -360, -171, -48], "900 K": [-606, -409, -217, -70]}, "b": {"300 K": [-486, -290, -111, -26], "600 K": [-567, -370, -178, -50], "900 K": [-615, -418, -224, -72]}, "c": {"300 K": [-475, -280, -101, -23], "600 K": [-553, -356, -166, -46], "900 K": [-600, -403, -210, -68]}}, "conductivity_over_relaxation_time_1e18_per_ohm_m_s": {"300 K": [0.049, 0.49, 5.1, 49], "600 K": [0.05, 0.51, 5.2, 48], "900 K": [0.051, 0.51, 5.1, 47]}, "conductivity_over_relaxation_time_by_axis_1e18_per_ohm_m_s": {"a": {"300 K": [0.048, 0.48, 5.0, 48], "600 K": [0.049, 0.5, 5.0, 47], "900 K": [0.05, 0.5, 5.0, 46]}, "b": {"300 K": [0.038, 0.39, 4.3, 47], "600 K": [0.042, 0.43, 4.5, 47], "900 K": [0.045, 0.45, 4.6, 46]}, "c": {"300 K": [0.059, 0.59, 6.1, 51], "600 K": [0.06, 0.6, 5.9, 51], "900 K": [0.058, 0.58, 5.8, 50]}}, "undoped_seebeck_coefficient_microvolt_per_K": {"900 K": -265}, "undoped_seebeck_coefficient_with_scattering_by_density_of_states_microvolt_per_K": {"900 K": -800}, "undoped_seebeck_coefficient_by_axis_microvolt_per_K": {"a": {"900 K": -263}, "b": {"900 K": -229}, "c": {"900 K": -296}}, "undoped_conductivity_over_relaxation_time_1e18_per_ohm_m_s": {"900 K": 0.0022}, "undoped_conductivity_over_relaxation_time_by_axis_1e18_per_ohm_m_s": {"a": {"900 K": 0.0022}, "b": {"900 K": 0.002}, "c": {"900 K": 0.0025}}, "undoped_carriers_of_each_sign_per_cm3": {"900 K": 3e+16}, "fermi_level_above_the_conduction_band_bottom_eV": {"300 K": [-0.07, 0.0, 0.1, 0.45], "600 K": [-0.2, -0.07, 0.08, 0.44], "900 K": [-0.34, -0.16, 0.04, 0.43]}, "conductivity_mass_in_electron_masses": {"300 K": [0.58, 0.58, 0.55, 0.58], "600 K": [0.56, 0.56, 0.55, 0.58], "900 K": [0.55, 0.55, 0.55, 0.6]}, "seebeck_mass_in_electron_masses": {"300 K": [0.89, 0.89, 0.83, 0.81], "600 K": [0.83, 0.83, 0.8, 0.8], "900 K": [0.81, 0.8, 0.79, 0.8]}, "highest_power_factor_over_relaxation_time_1e10_W_per_m_K2_s": {"300 K": 6.0, "600 K": 15, "900 K": 28}, "doping_at_that_power_factor_per_cm3": {"300 K": 6e+19, "600 K": 2e+20, "900 K": 3e+20}, "seebeck_coefficient_at_that_power_factor_microvolt_per_K": {"300 K": -140, "600 K": -140, "900 K": -134}, "gap_of_these_bands_eV": 1.46}, "ground_state": {"method": "r²SCAN", "program": "dft", "energy_above_hull_meV_per_atom": 0, "magnetic_order": "none"}, "notes_on_the_results": {"notes": ["The bands are r²SCAN's, corrected by a fit to HSE06's own levels at 60 k-points. Near the edges the fit misses a point that is left out of it by about 20 meV, on average.", "The bands have a gap of 1.46 eV, against a gap of 0.85 eV in r²SCAN with spin–orbit coupling.", "Within 0.3 eV of their bottom, the conduction bands have minima at Γ (one valley) and at Γ (one valley, 0.02 eV higher). Near the valence band's top the fit misses one of HSE06's own levels by 28 meV.", "The undoped values hang on the gap, and the coefficient above all on the assumption that electrons and holes have the same relaxation time. At 900 K they hold only for a perfect crystal, since a real one's defects can outnumber so few carriers. At 900 K the coefficient can be tens of μV/K off, since the sums count no state over 18 kT from the Fermi level. At 300 and 600 K the gap is too wide for the sums to give them."]}, "run_times": {"this_property": ["r²SCAN+SOC single point with band energies, 10 runs (14 atoms, 4×4×4 k-mesh): from 8 s (bands at 7 k-points) to 44 s (bands at 87 k-points) on 16 vCPUs, summing to 4.2 min.", "Gaussian-process model of a hybrid's correction to the bands, 5 runs: 3 to 4 s each on 4 vCPUs, summing to 16 s.", "HSE06+SOC single point with band energies, 4 runs (14 atoms, 16 k-points, light settings): from 69 s (bands at 12 k-points) to 1.8 min (bands at 18 k-points) on 16 vCPUs (AMD EPYC), summing to 5.5 min.", "BoltzTraP2, band interpolation and Boltzmann transport (14 atoms, 13 bands, 478 irreducible k-points): 12 s on 4 vCPUs (AMD EPYC).", "BoltzTraP2, band interpolation and search for valleys (14 atoms, 13 bands, 478 irreducible k-points): 10 s on 4 vCPUs (AMD EPYC).", "Together these used 2.6 vCPU-hours."]}}